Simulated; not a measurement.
{"material": "amorphous Si₉₅Mg₅ oxynitride with 13% N", "nominal_atomic_percent": {"Mg": 1.77, "N": 8.41, "O": 56.27, "Si": 33.56}, "how_its_cells_were_made": "The learned potential PET-MAD-S 1.6 cooled 6 melts of about 99 atoms (starting temperature 4000 to 4500 K) at 89 to 99 K/ps, with its pressure corrected to DFT's, to 45% of their starting temperature, and then to 300 K in a few ps. VASP, in r²SCAN+rVV10 without spin, then relaxed each glass's atoms and volume at 0 K. Springs kept the hot anions from pairing. So fast a quench leaves more disorder than a real glass has, and the composition may really crystallise or unmix.", "cells": 6, "density": {"method": "The volume that VASP's r²SCAN+rVV10 gave after the learned potential's quench.", "known_error": "It was 4% from the measured density (root mean square) in 45 oxide glasses and dense films.", "caution": "Some of these results are doubtful; see the notes after them.", "g_per_cm3": 2.44, "notes_on_the_results": {"caution": ["In cell 1, 8.1% of the volume lies over 2.2 Å from any atom, where another cell of this glass has 1%. Such holes can put the density, the conductivity and the dielectric constants far under a dense film's."]}}, "thermal_conductivity": {"method": "Calculated by the harmonic theory of Allen and Feldman, in r²SCAN+rVV10 without spin, by our plane-wave PAW DFT code. That relaxed each cell's atoms again at its volume, to 0.003 eV/Å, and found its force constants by perturbation theory, at 500 eV and Γ. They were interpolated to 4×4×4 wavevectors, with the long-ranged forces of the Born charges. A mode's diffusivity sums its couplings to the others by the heat flux, and we gave that sum's delta function a Gaussian's standard deviation of 1.5 to 1.6 meV, which is four spacings of the lower half of the modes. The modes have Bose–Einstein statistics, and the structure is frozen at every temperature. Anharmonicity, the long free paths of sound waves, any electrons' heat and a film's interfaces are left out.", "known_error": "It usually reads low, and it failed its check on films. For about 55 bulk oxide glasses at room temperature, it gave a median 0.8 of the measured value, and 0.65 to 1.1 for eight in ten. About a quarter of those were measured as diffusivities, which we multiplied by our own heat capacities. For 19 oxide and nitride films the median was 0.8 too, but that range was 0.5 to 1.6, and it predicted the changes between one laboratory's films no better than assuming none. In–Zn and In–Ga–Zn oxides read 0.45 to 0.75, and no oxide of Hf or Zr could be checked. Other temperatures are nearly unchecked, and the cold values can be much lower still, as Si₃N₄'s was at 100 K.", "numerical_tests": "In tests on three to fourteen oxide cells each, other k-points, a higher cutoff or HSE06 moved the value at 300 K by under 2%. Twice the atoms moved Al₂O₃'s by 2%, and SiO₂'s by −1 ± 8%. VASP's force constants, with our own sum, agreed within 3% in two cells.", "at_300_k_w_per_m_k": 0.975, "its_standard_error_over_the_cells": 0.03, "by_cell_at_300_k_w_per_m_k": {"1": 0.921, "2": 1.0, "3": 1.02, "4": 0.947, "5": 1.09, "6": 0.878}, "thermal_diffusivity_at_300_k_mm2_per_s": 0.546, "by_temperature_w_per_m_k": {"100 K": 0.453, "150 K": 0.652, "200 K": 0.793, "250 K": 0.896, "300 K": 0.975, "400 K": 1.08, "500 K": 1.15, "600 K": 1.2}}, "minimum_thermal_conductivity": {"method": "Cahill and Pohl's formula, for comparison, with the speeds of sound from Voigt's averages of VASP's r²SCAN+rVV10 elastic constants. For those a learned potential proposed how the ions follow a strain.", "known_error": "For about 75 oxides and nitrides, the value at 300 K was a median 1.0 times the measured one, and 0.7 to 1.6 for eight in ten. Such cells' Young's moduli average about a fifth under the measured ones, so the speeds are probably a tenth low.", "longitudinal_and_transverse_speeds_km_per_s": [6.66, 3.92], "at_300_k_w_per_m_k": 1.2, "at_high_temperature_w_per_m_k": 1.4}, "thermodynamics": {"method": "Our harmonic sums over the same r²SCAN+rVV10 modes of our DFT code, at constant volume.", "known_error": "They weren't checked against measurements. They leave out anharmonicity, expansion, the glass transition and the configurational entropy.", "heat_capacity_j_per_g_k": {"100 K": 0.245, "150 K": 0.397, "200 K": 0.527, "250 K": 0.638, "300 K": 0.732, "400 K": 0.875, "500 K": 0.972, "600 K": 1.04}, "vibrational_entropy_at_300_k_j_per_k_and_mole_of_atoms": 13.3, "zero_point_energy_mev_per_atom": 105.0}, "vibrations": {"method": "Our sums over the same harmonic r²SCAN+rVV10 modes and Allen–Feldman diffusivities of our DFT code, with the cells pooled. A participation ratio is 1 where all atoms share a mode's energy equally.", "known_error": "They weren't checked against measurements. In four cells of various glasses, VASP's wavenumbers agreed within about 5 cm⁻¹ (root mean square). So small a cell describes the lowest band poorly, and overstates a localised mode's participation ratio.", "columns": ["per cent of the modes", "their mean diffusivity in mm²/s", "per cent of the conductivity at 300 K", "their mean participation ratio at Γ", "per cent of the infrared intensity at Γ, by the Born charges of every cell"], "by_wavenumber_per_cm": {"0 to 100": [4.6, 1.016, 14.5, 0.45, 0.1], "100 to 200": [11.1, 0.806, 26.7, 0.47, 0.6], "200 to 300": [12.1, 0.639, 21.3, 0.47, 1.1], "300 to 400": [13.3, 0.5, 16.4, 0.49, 4.1], "400 to 500": [11.7, 0.373, 9.5, 0.46, 9.2], "500 to 600": [5.9, 0.318, 3.4, 0.41, 3.6], "600 to 700": [5.5, 0.326, 2.6, 0.36, 3.2], "700 to 800": [7.4, 0.291, 2.5, 0.31, 5.9], "800 to 900": [6.7, 0.169, 1.1, 0.24, 10.3], "900 to 1000": [5.4, 0.113, 0.4, 0.12, 18.4], "1000 to 1100": [7.9, 0.208, 0.8, 0.22, 30.3], "1100 to 1200": [6.1, 0.289, 0.7, 0.2, 9.9], "1200 to 1300": [2.4, 0.213, 0.2, 0.08, 3.1], "1300 to 1400": [0.1, 0.028, 0.0, 0.02, 0.3]}}, "dielectric_response": {"method": "Perturbation theory in r²SCAN+rVV10 by our DFT code, on a shifted 2×2×2 mesh, with the ions' part from the harmonic modes at Γ. One soft mode can dominate that part in a cell, so these are medians over every cell.", "known_error": "These weren't themselves checked against measurements. In 356 oxide cells both constants were a median 2% above those of a method in VASP, whose static constant erred by about 25% against measured oxides. That one was 1.6 to 1.8 times too high for five of nine films with much La or Zr, and only 0.4 to 0.6 of the four highest measured constants, those of Nb₂O₅, SrTa₂O₆, LaLuO₃ and a bismuth borate.", "electronic_dielectric_constant": 2.42, "static_dielectric_constant": 4.73, "mean_born_charges_e": {"Mg": 2.04, "N": -1.97, "O": -1.67, "Si": 3.2}}, "run_times": ["r²SCAN+rVV10 relaxation, perturbation theory with a field and Allen–Feldman sums in our DFT code, 6 runs (96 to 104 atoms): 232 to 498 s each on 16 vCPUs (AMD EPYC, Intel Xeon)."]}